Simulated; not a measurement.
{"formula": "AuZn", "space_group": "P2_13", "property": "electric field gradients and quadrupole couplings", "method": {"name": "r²SCAN", "program": "dft", "known_error": "These runs use's own PAW data, which differ from the ground state's."}, "notes": ["The gradients are for atoms at rest. Vzz is the tensor's principal value of largest size. A coupling is the size of eQVzz/h, for the isotope's tabulated quadrupole moment Q (Stone, IAEA, INDC(NDS)-0833, 2021).", "Spin–orbit coupling is left out, which can move the gradients at and beside Au. In our tests it moved some heavy elements' by next to nothing, and Bi's in Bi₂Se₃ by over half."], "caution": "Some of these results are doubtful; see the notes after them.", "structure": {"cell": {"a": 5.026}, "sites": [["Au", "4a", 0.3482, 0.3482, 0.3482], ["Zn", "4a", 0.6538, 0.6538, 0.6538]], "relaxed_in": "r²SCAN", "starting_structure": "a calculated one from the Alexandria database"}, "values": {"sites": {"Au": {"Vzz_1e21_V_per_m2": -5.02, "asymmetry": 0.0, "Vzz_axis": "along ⟨111⟩ (towards a neighbouring Zn)", "isotope": "197Au", "quadrupole_coupling_size_MHz": 66.4, "highest_NQR_line_MHz": 33.2}, "Zn": {"Vzz_1e21_V_per_m2": -2.56, "asymmetry": 0.0, "isotope": "67Zn", "quadrupole_coupling_size_MHz": 7.55, "highest_NQR_line_MHz": 2.26}}}, "ground_state": {"method": "r²SCAN", "program": "dft", "energy_above_hull_meV_per_atom": 0, "magnetic_order": "none"}, "notes_on_the_results": {"notes": ["Among the atoms of Au, Vzz lies along 4 different directions.", "By Löwdin's projections in the DFT code, Au's d orbitals hold 9.78 electrons, and dxy + dx²−y² − (dxz + dyz)/2 − dz² is +0.01, with z along the axis of Vzz. These counts move charge from anions to cations, so they compare only between sites with like neighbours, and to about 0.03 electron. A positive imbalance makes Vzz more positive, but uneven p orbitals, which aren't counted, often outweigh it.", "The gradient at Au is less sure than the known error says. Those of linear gold(I) were 11 to 38% too small, and those of square-planar gold(III) up to 1.9 mm/s off, most of all where the measured one is near zero.", "At Zn, a coarser mesh of k-points may change the gradient by up to a quarter, or by 0.04 × 10²¹ V/m² where it is small."]}, "run_times": {"this_property": ["r²SCAN single point with electric field gradients (8 atoms, 3,456 k-points): 51 s on 4 vCPUs (Intel Xeon).", "r²SCAN single point with electric field gradients on a coarser k-mesh as a check (8 atoms, 1,458 k-points): 56 s on 4 vCPUs (Intel Xeon).", "r²SCAN single point (8 atoms, 686 k-points): 24 s on 4 vCPUs (AMD EPYC).", "Together these used 8.7 vCPU-minutes."]}}